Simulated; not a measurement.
{"series": "Loss of X from TaX as a radical, in the gas", "what_changes": "the ligand X", "about": "These values are gathered from the members' own records, and the series may have further members that aren't given here. A pair of members is compared in the methods that have both. The methods disagree on it if two put it in opposite orders, each by more than any stated margin, and it's otherwise too close to tell if one is within that margin. Signs are counted likewise. A percentage is null where the mean size is within the margin. Agreement between methods doesn't show that they're right.", "quantities": [{"quantity": "the reaction's enthalpy at 298 K, in kJ/mol", "methods_and_checks": ["Single points, in Gaussian bases, on PBE0-D3(BJ) structures, with shared vibrational and spin–orbit terms. CCSD(T) is in a triple-zeta basis, with MP2's correction to quadruple zeta. A member may never have been made. The check that follows covers only the members that are marked as within it. On 30 measured transition metals' bond enthalpies (nearly all to F, Cl or methyl, and none of them to Zr or Hf), ωB97M-V is off by a mean of 18 kJ/mol (4.8%), and passes the marks that were set beforehand."], "members": [{"member": "TaH (X = H)", "note": "TaH has a degenerate ground state, whose spin–orbit lowering (about 31 kJ/mol to first order) is treated only roughly, and may be missed in part or wholly. Every method shares that error. The methods disagree on the spin of TaH: the quintet is lower in PBE0-D3(BJ) and r²SCAN-D4. Every value is for the triplet. Ta has a degenerate ground state, whose spin–orbit lowering (about 47 kJ/mol to first order) is treated only roughly, and may be missed in part or wholly. Every method shares that error.", "ωB97M-V": 219.3, "PBE0-D3(BJ)": 225.7, "r²SCAN-D4": 248.6, "ωB97M(2)": 221.4, "CCSD(T)": 221.5}, {"member": "TaMe (X = Me)", "note": "It's within the check. Ta has a degenerate ground state, whose spin–orbit lowering (about 47 kJ/mol to first order) is treated only roughly, and may be missed in part or wholly. Every method shares that error.", "ωB97M-V": 208.4, "PBE0-D3(BJ)": 216.2, "r²SCAN-D4": 220.0, "ωB97M(2)": 216.4, "CCSD(T)": 206.1}, {"member": "TaEt (X = Et)", "note": "It's within the check. Ta has a degenerate ground state, whose spin–orbit lowering (about 47 kJ/mol to first order) is treated only roughly, and may be missed in part or wholly. Every method shares that error.", "ωB97M-V": 185.3, "PBE0-D3(BJ)": 195.6, "r²SCAN-D4": 201.7, "ωB97M(2)": 199.2, "CCSD(T)": 190.6}, {"member": "TaF (X = F)", "note": "It's within the check. TaF has a degenerate ground state, whose spin–orbit lowering (about 11 kJ/mol to first order) is treated only roughly, and may be missed in part or wholly. Every method shares that error. Ta has a degenerate ground state, whose spin–orbit lowering (about 47 kJ/mol to first order) is treated only roughly, and may be missed in part or wholly. Every method shares that error. The DFT code warned of TaF in CCSD(T) (reference not lowest), so that method's value is less sure. Its own record has more doubts.", "ωB97M-V": 553.9, "PBE0-D3(BJ)": 551.7, "r²SCAN-D4": 563.6, "ωB97M(2)": 561.8, "CCSD(T)": 564.1}, {"member": "TaCl (X = Cl)", "note": "It's within the check. TaCl has a degenerate ground state, whose spin–orbit lowering (about 33 kJ/mol to first order) is treated only roughly, and may be missed in part or wholly. Every method shares that error. The methods disagree on the spin of TaCl: the quintet is lower in PBE0-D3(BJ) and r²SCAN-D4. Every value is for the triplet. Ta has a degenerate ground state, whose spin–orbit lowering (about 47 kJ/mol to first order) is treated only roughly, and may be missed in part or wholly. Every method shares that error. CCSD(T) is unsure for TaCl, whose T1 diagnostic is 0.057. The DFT code warned of TaCl in CCSD(T) (reference not lowest), so that method's value is less sure. Its own record has more doubts.", "ωB97M-V": 403.1, "PBE0-D3(BJ)": 412.9, "r²SCAN-D4": 439.6, "ωB97M(2)": 406.9, "CCSD(T)": 401.1}, {"member": "TaBr (X = Br)", "note": "It's within the check. TaBr has a degenerate ground state, whose spin–orbit lowering (about 33 kJ/mol to first order) is treated only roughly, and may be missed in part or wholly. Every method shares that error. The methods disagree on the spin of TaBr: the quintet is lower in PBE0-D3(BJ) and r²SCAN-D4. Every value is for the triplet. Ta has a degenerate ground state, whose spin–orbit lowering (about 47 kJ/mol to first order) is treated only roughly, and may be missed in part or wholly. Every method shares that error.", "ωB97M-V": 321.8, "PBE0-D3(BJ)": 344.8, "r²SCAN-D4": 371.6, "ωB97M(2)": 337.9, "CCSD(T)": 334.7}, {"member": "TaI (X = I)", "note": "It's within the check. TaI has a degenerate ground state, whose spin–orbit lowering (about 34 kJ/mol to first order) is treated only roughly, and may be missed in part or wholly. Every method shares that error. The methods disagree on the spin of TaI: the quintet is lower in PBE0-D3(BJ) and r²SCAN-D4 and ωB97M(2). Every value is for the triplet. Ta has a degenerate ground state, whose spin–orbit lowering (about 47 kJ/mol to first order) is treated only roughly, and may be missed in part or wholly. Every method shares that error.", "ωB97M-V": 233.1, "PBE0-D3(BJ)": 264.3, "r²SCAN-D4": 286.6, "ωB97M(2)": 252.8, "CCSD(T)": 251.4}, {"member": "Ta(NMe2) (X = NMe2, dimethylamido)", "note": "Ta has a degenerate ground state, whose spin–orbit lowering (about 47 kJ/mol to first order) is treated only roughly, and may be missed in part or wholly. Every method shares that error. The DFT code warned of Ta(NMe2) in CCSD(T) (reference not lowest), so that method's value is less sure.", "ωB97M-V": 291.4, "PBE0-D3(BJ)": 308.0, "r²SCAN-D4": 321.0, "ωB97M(2)": 313.9, "CCSD(T)": 310.2}, {"member": "Ta(OH) (X = OH, hydroxo)", "note": "Ta(OH) has a degenerate ground state, whose spin–orbit lowering (about 10 kJ/mol to first order) is treated only roughly, and may be missed in part or wholly. Every method shares that error. Ta has a degenerate ground state, whose spin–orbit lowering (about 47 kJ/mol to first order) is treated only roughly, and may be missed in part or wholly. Every method shares that error. CCSD(T) is unsure for Ta(OH), whose T1 diagnostic is 0.043. The DFT code warned of Ta(OH) in CCSD(T) (reference not lowest), so that method's value is less sure.", "ωB97M-V": 446.4, "PBE0-D3(BJ)": 450.0, "r²SCAN-D4": 453.8, "ωB97M(2)": 459.0, "CCSD(T)": 459.2}], "agreement": {"margin": 4.0, "all methods": {"on_each_member's_sign": {"agree": 9, "disagree": 0}, "on_each_pair's_order": {"agree": 36, "disagree": 0}}, "PBE0-D3(BJ) against ωB97M-V": {"on_each_member's_sign": {"agree": 9, "disagree": 0}, "on_each_pair's_order": {"agree": 36, "disagree": 0}, "mean_difference": 11.8, "mean_absolute_difference_as_percent_of_the_mean_size": 3.9, "mean_absolute_difference_in_changes_between_members_as_percent_of_their_mean_size": 8.1}, "r²SCAN-D4 against ωB97M-V": {"on_each_member's_sign": {"agree": 9, "disagree": 0}, "on_each_pair's_order": {"agree": 36, "disagree": 0}, "mean_difference": 27.1, "mean_absolute_difference_as_percent_of_the_mean_size": 8.5, "mean_absolute_difference_in_changes_between_members_as_percent_of_their_mean_size": 13.9}, "ωB97M(2) against ωB97M-V": {"on_each_member's_sign": {"agree": 9, "disagree": 0}, "on_each_pair's_order": {"agree": 36, "disagree": 0}, "mean_difference": 11.8, "mean_absolute_difference_as_percent_of_the_mean_size": 3.7, "mean_absolute_difference_in_changes_between_members_as_percent_of_their_mean_size": 5.7}, "CCSD(T) against ωB97M-V": {"on_each_member's_sign": {"agree": 9, "disagree": 0}, "on_each_pair's_order": {"agree": 36, "disagree": 0}, "mean_difference": 8.47, "mean_absolute_difference_as_percent_of_the_mean_size": 3.0, "mean_absolute_difference_in_changes_between_members_as_percent_of_their_mean_size": 6.6}}}, {"quantity": "the length of the bond that breaks, in Å", "methods_and_checks": ["Relaxed in PBE0-D3(BJ), in the DFT code. On 33 measured gas-phase bond lengths, PBE0-D3(BJ) is off by a mean of 0.009 Å (0.5%), and passes the marks that were set beforehand."], "members": [{"member": "TaH (X = H)", "PBE0-D3(BJ)": 1.738}, {"member": "TaMe (X = Me)", "PBE0-D3(BJ)": 2.063}, {"member": "TaEt (X = Et)", "PBE0-D3(BJ)": 2.042}, {"member": "TaF (X = F)", "PBE0-D3(BJ)": 1.802}, {"member": "TaCl (X = Cl)", "PBE0-D3(BJ)": 2.248}, {"member": "TaBr (X = Br)", "PBE0-D3(BJ)": 2.397}, {"member": "TaI (X = I)", "PBE0-D3(BJ)": 2.608}, {"member": "Ta(NMe2) (X = NMe2, dimethylamido)", "PBE0-D3(BJ)": 1.917}, {"member": "Ta(OH) (X = OH, hydroxo)", "PBE0-D3(BJ)": 1.808}]}]}